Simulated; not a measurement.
{"formula": "BaY2ZnO5", "space_group": "Pnma", "property": "the electronic and static permittivities, Born charges and optical vibrations at Γ", "method": {"name": "the dielectric response, starting from the crystal as relaxed in r²SCAN+D3", "program": "our DFT code", "run_in": "r²SCAN+D3", "as_run": ["Our DFT code calculated the response to a field and the vibrations at Γ by perturbation theory in r²SCAN+D3, for the relaxed crystal."], "by_quantity": ["birefringence: r²SCAN+D3, of the electrons alone, at long wavelengths; in size", "refractive index: r²SCAN+D3, of the electrons alone, at long wavelengths"], "in_general": "Perturbation theory gives the electronic permittivity and, except in most magnets, the Born charges. Where it can't take the ground state's functional, another stands in. Harmonic vibrations give the ions' part. Against measurements, r²SCAN's electronic permittivity was typically 5% off (HSE06's 2%), at worst 31% high or 66% low, and the top frequency 3%. Across 120 crystals, r²SCAN's static permittivity was typically 4% off below 20, and 21% above. Our DFT code gives the electrons' response and force constants. A repeat uses VASP. Our own scripts take slopes where runs give only forces or Berry phases, impose symmetry and sum rules, find the modes, and apply Gonze and Lee's formulas."}, "notes": ["Our DFT code calculated the response to a field and the vibrations at Γ by perturbation theory in r²SCAN+D3, for the relaxed crystal."], "structure": {"cell": {"a": 12.288, "b": 5.692, "c": 7.043}, "sites": [["Ba", "4c", 0.1, 0.25, 0.077], ["Y", "4c", 0.2078, 0.25, 0.6205], ["Y", "4c", 0.4255, 0.25, 0.8998], ["Zn", "4c", 0.3494, 0.25, 0.3089], ["O", "4c", 0.3994, 0.25, 0.5741], ["O", "8d", 0.0654, 0.503, 0.6668], ["O", "8d", 0.2248, 0.4984, 0.3586]], "relaxed_in": "r²SCAN+D3", "starting_structure": "a measured one from the Crystallography Open Database"}, "values": {"electronic_permittivity": 4.2, "static_permittivity": 18.6, "refractive_index": 2.05, "birefringence": 0.021, "lowest_optical_vibration_at_Γ_in_cm⁻¹": 61, "highest_vibration_at_Γ_without_the_longitudinal_shift_in_cm⁻¹": 611, "highest_vibration_at_Γ_with_the_longitudinal_shift_in_cm⁻¹": 612}, "notes_on_the_results": {"notes": ["Electronic permittivity ε∞, with the ions held: 4.25 along a, 4.20 along b and 4.16 along c, with a mean of 4.20. Well below the gap and above the vibrations, the mean gives a refractive index of 2.050, and the birefringence is 0.021.", "Born charges in e, as means over directions, with their range over an element's sites: Ba +2.78, Y +3.69 to +3.79, Zn +2.07, O −2.50 to −2.43.", "Static permittivity, with the ions free and the cell held: 17.8 along a, 20.1 along b and 17.9 along c, with a mean of 18.6. Of the 14.4 that the ions add to the mean, 2.04 comes from the vibration at 311 cm⁻¹ (kinetic energy 58% O and 40% Y), 1.43 from that at 224 cm⁻¹ (92% O) and 1.42 from that at 103 cm⁻¹ (49% Ba, 36% O and 11% Y). The lowest vibration that adds 0.1 or more is at 78 cm⁻¹ (85% Ba and 12% Y), and adds 0.12. The polar vibrations' mean frequency, weighted by what each adds and taken over inverse squares, is 166 cm⁻¹.", "Optical vibrations at Γ, without the longitudinal shift, run from 61 to 611 cm⁻¹, and number 105. The lowest one's kinetic energy is 34% Y, 30% Ba, 25% O and 12% Zn, and the highest one's 99% O. With the field that a long polar wave brings, the highest frequency in any direction is 612 cm⁻¹, and that vibration's kinetic energy is 91% O."]}, "run_times": {"this_calculation": ["Our DFT code, r²SCAN+D3 DFPT Γ-point phonons, permittivity and Born charges with their ground state (36 atoms, 24 k-points, further k-points of its own for the field's response): 3.9 min on 16 vCPUs (AMD EPYC)."]}}